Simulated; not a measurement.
{"material": "β-Al₀.₂₅Ga₁.₇₅O₃/β-In₀.₂₅Ga₁.₇₅O₃ on β-Ga₂O₃(−201)", "family": "junctions of β-Ga₂O₃'s alloys", "design": {"substrate": "beta-Ga2O3", "face": "-201", "first": "beta-Al0.25Ga1.75O3", "second": "beta-In0.25Ga1.75O3"}, "junction": "β-Al₀.₂₅Ga₁.₇₅O₃/β-In₀.₂₅Ga₁.₇₅O₃ on β-Ga₂O₃(−201)", "structure": "β-gallia", "substrate": "β-Ga₂O₃", "face": "(−201)", "method": {"program": "dft", "version": "0.2.0 for most permittivities and relaxations of superlattices", "settings": "PAW at 520 eV. Each layer is relaxed in r²SCAN as a strained bulk crystal. Its band edges are those of a dielectric-dependent hybrid, which is PBE0 with its share of exact exchange set once to the inverse of the layer's electronic permittivity in r²SCAN. r²SCAN adds the shifts from a finer k-mesh and from spin–orbit coupling. The potentials at the atoms of an r²SCAN superlattice line up the two layers, whose middles are held while the interfaces relax, and the barriers are the mean of its two interfaces'."}, "check_against_measurements": {"summary": "The barrier for electrons was compared with 10 measured junctions of β-(Al,Ga)₂O₃ on β-Ga₂O₃ (Bhuiyan et al., 2020, 2021 and 2023; Wakabayashi et al., 2018), each a valence offset from photoemission plus measured gaps, with up to 52% Al, which was rounded to eighths. Its mean error was 0.07 eV in a value and 0.12 eV in a change between two junctions, but nine of the ten come from one laboratory and are uncertain by 0.15 to 0.2 eV, and four are on (100), which isn't offered here since its calculated value depends by up to 0.2 eV on where the alloy's cell is cut. The barrier for holes, on which the type of alignment rests, failed its check, and the face's effect, alloys with In or more Al, other substrates and the gaps are unchecked.", "properties": {"barrier for electrons": {"bar": "met", "least_change_taken_as_resolved": "0.2 eV"}}, "failed": {"barrier for holes": "an error in a change of 0.133 eV, against a bar of 0.06 and 0.125 for predicting no change"}}, "warnings": "An alloy is one small ordered cell, the interfaces are undoped, and the atoms don't vibrate. Whether a layer could be grown, or would relax its strain, separate or take another structure, is untested.", "definitions": "The barrier for electrons is the second layer's conduction edge less the first's, and that for holes is the first's valence edge less the second's. Of the four methods, the last is the result, and the only one that the check against measurements speaks of. The substrate only sets the lattice in the plane. Strain is positive under tension, against a lattice that in an alloy is interpolated linearly between calculated ones.", "barriers_from_the_first_layer_into_the_second_eV": {"r²SCAN": {"electrons": -0.172, "holes": -0.114}, "HSE06": {"electrons": -0.172, "holes": -0.11}, "dielectric-dependent hybrid": {"electrons": -0.208, "holes": -0.167}, "that hybrid with spin–orbit coupling": {"electrons": -0.208, "holes": -0.167}}, "calculated_alignment": "straddling (type I)", "layers": [{"material": "β-Al₀.₂₅Ga₁.₇₅O₃", "is_an_ordered_model_of_an_alloy": true, "strains_along_the_cell_vectors_in_the_plane_percent": [0.47, 0.53], "principal_strains_in_the_plane_percent": [0.47, 0.53], "strain_along_the_growth_percent": -0.39, "mean_bonds_A": {"Al–O": 1.949, "Ga–O": 1.999, "Ga–O in tetrahedra": 1.846}, "electronic_permittivity_r2scan": 3.67, "share_of_exact_exchange": 0.272, "orbitals_of_the_edges_r2scan": {"valence": {"O 2p": 0.984, "Ga 3d": 0.011}, "conduction": {"O 2s": 0.313, "O 2p": 0.026, "Al 3s": 0.04, "Ga 4s": 0.609, "Ga 4p": 0.011}}, "gap_eV": {"r²SCAN": 3.155, "HSE06": 4.294, "dielectric-dependent hybrid": 5.246, "that hybrid with spin–orbit coupling": 5.247}, "structure_before_relaxing_A": {"symbols": ["O", "O", "O", "O", "O", "O", "O", "O", "O", "O", "O", "O", "Al", "Ga", "Ga", "Ga", "Ga", "Ga", "Ga", "Ga"], "cell": [[14.736743, 0.0, 0.0], [0.0, 3.039, 0.0], [3.402257, 0.0, 4.657351]], "positions": [[3.287746, 0.0, 1.010645], [10.656118, 1.5195, 1.010645], [13.053677, 0.0, 1.024617], [5.685306, 1.5195, 1.024617], [8.211023, 0.0, 1.234198], [15.579395, 1.5195, 1.234198], [9.927978, 0.0, 3.423153], [2.559606, 1.5195, 3.423153], [5.085323, 0.0, 3.632734], [12.453695, 1.5195, 3.632734], [14.851254, 0.0, 3.646706], [7.482883, 1.5195, 3.646706], [5.030906, 0.0, 0.027944], [12.399278, 1.5195, 0.027944], [13.108094, 0.0, 4.629407], [5.739723, 1.5195, 4.629407], [14.720306, 0.0, 1.79308], [7.351934, 1.5195, 1.79308], [3.418695, 0.0, 2.864271], [10.787067, 1.5195, 2.864271]]}, "structure_after_relaxing_A": {"symbols": ["O", "O", "O", "O", "O", "O", "O", "O", "O", "O", "O", "O", "Al", "Ga", "Ga", "Ga", "Ga", "Ga", "Ga", "Ga"], "cell": [[14.736743, 0.0, 0.0], [0.0, 3.039, 0.0], [3.432962, 0.0, 4.652883]], "positions": [[3.368711, 0.0, 0.991434], [10.654506, 1.5195, 1.024085], [13.08203, 0.0, 1.016661], [5.683119, 1.5195, 0.95898], [8.193188, -0.0, 1.232656], [15.615507, 1.5195, 1.220274], [9.892253, -0.0, 3.465422], [2.59702, 1.5195, 3.422], [5.134823, 0.0, 3.61963], [12.437249, 1.5195, 3.636368], [14.863628, -0.0, 3.646356], [7.541167, 1.5195, 3.656634], [5.032664, 0.0, 0.010195], [12.402279, 1.5195, 0.020639], [13.109894, -0.0, 4.644942], [5.801501, 1.5195, 4.635885], [14.74413, 0.0, 1.785835], [7.320147, 1.5195, 1.794078], [3.464988, 0.0, 2.856293], [10.758251, 1.5195, 2.89046]]}}, {"material": "β-In₀.₂₅Ga₁.₇₅O₃", "is_an_ordered_model_of_an_alloy": true, "strains_along_the_cell_vectors_in_the_plane_percent": [-1.73, -1.52], "principal_strains_in_the_plane_percent": [-1.73, -1.52], "strain_along_the_growth_percent": 1.47, "mean_bonds_A": {"In–O": 2.131, "Ga–O": 1.998, "Ga–O in tetrahedra": 1.841}, "electronic_permittivity_r2scan": 3.8, "share_of_exact_exchange": 0.263, "orbitals_of_the_edges_r2scan": {"valence": {"O 2p": 0.982, "Ga 4p": 0.005, "Ga 3d": 0.007}, "conduction": {"O 2s": 0.312, "O 2p": 0.015, "In 5s": 0.106, "Ga 4s": 0.551, "Ga 4p": 0.015}}, "gap_eV": {"r²SCAN": 2.869, "HSE06": 4.012, "dielectric-dependent hybrid": 4.871, "that hybrid with spin–orbit coupling": 4.871}, "structure_before_relaxing_A": {"symbols": ["O", "O", "O", "O", "O", "O", "O", "O", "O", "O", "O", "O", "In", "Ga", "Ga", "Ga", "Ga", "Ga", "Ga", "Ga"], "cell": [[14.736743, 0.0, 0.0], [0.0, 3.039, 0.0], [3.49554, 0.0, 4.776452]], "positions": [[3.307989, 0.0, 1.03649], [10.67636, 1.5195, 1.03649], [13.0742, 0.0, 1.050819], [5.705828, 1.5195, 1.050819], [8.235743, 0.0, 1.26576], [15.604115, 1.5195, 1.26576], [9.99654, 0.0, 3.510692], [2.628169, 1.5195, 3.510692], [5.158084, 0.0, 3.725632], [12.526455, 1.5195, 3.725632], [14.924294, 0.0, 3.739962], [7.555923, 1.5195, 3.739962], [5.031466, 0.0, 0.028659], [12.399838, 1.5195, 0.028659], [13.200817, 0.0, 4.747793], [5.832445, 1.5195, 4.747793], [14.756219, 0.0, 1.838934], [7.387848, 1.5195, 1.838934], [3.476064, 0.0, 2.937518], [10.844436, 1.5195, 2.937518]]}, "structure_after_relaxing_A": {"symbols": ["O", "O", "O", "O", "O", "O", "O", "O", "O", "O", "O", "O", "In", "Ga", "Ga", "Ga", "Ga", "Ga", "Ga", "Ga"], "cell": [[14.736743, 0.0, 0.0], [0.0, 3.039, 0.0], [3.434852, 0.0, 4.799467]], "positions": [[3.158872, 0.0, 1.077768], [10.693523, 1.5195, 0.992275], [13.031119, 0.0, 1.060572], [5.746108, 1.5195, 1.242337], [8.277822, -0.0, 1.256624], [15.507452, 1.5195, 1.295759], [10.113248, -0.0, 3.423525], [2.555837, 1.5195, 3.535228], [5.003913, 0.0, 3.806864], [12.551411, 1.5195, 3.733213], [14.893311, -0.0, 3.752613], [7.410018, 1.5195, 3.72015], [5.070134, -0.0, 0.001222], [12.417858, 1.5195, -0.011127], [13.17319, 0.0, 4.773015], [5.647355, 1.5195, 4.807818], [14.676385, 0.0, 1.891449], [7.440433, 1.5195, 1.869412], [3.389092, -0.0, 2.931362], [10.958874, 1.5195, 2.834595]]}}], "superlattice": {"thicknesses_A": {"β-Al₀.₂₅Ga₁.₇₅O₃": 14.0, "β-In₀.₂₅Ga₁.₇₅O₃": 14.4}, "atoms_held": [1, 4, 7, 10, 13, 16, 19, 22, 25, 28, 31, 34, 37, 40, 43, 46, 49, 52, 55, 58, 61, 64, 67, 70, 73, 76, 79, 82, 85, 88, 91, 94, 97, 100, 103, 106, 109, 112, 115, 118], "structure_before_relaxing_A": {"symbols": ["O", "O", "O", "O", "O", "O", "O", "O", "O", "O", "O", "O", "O", "O", "O", "O", "O", "O", "O", "O", "O", "O", "O", "O", "O", "O", "O", "O", "O", "O", "O", "O", "O", "O", "O", "O", "Al", "Al", "Al", "Ga", "Ga", "Ga", "Ga", "Ga", "Ga", "Ga", "Ga", "Ga", "Ga", "Ga", "Ga", "Ga", "Ga", "Ga", "Ga", "Ga", "Ga", "Ga", "Ga", "Ga", "O", "O", "O", "O", "O", "O", "O", "O", "O", "O", "O", "O", "O", "O", "O", "O", "O", "O", "O", "O", "O", "O", "O", "O", "O", "O", "O", "O", "O", "O", "O", "O", "O", "O", "O", "O", "In", "In", "In", "Ga", "Ga", "Ga", "Ga", "Ga", "Ga", "Ga", "Ga", "Ga", "Ga", "Ga", "Ga", "Ga", "Ga", "Ga", "Ga", "Ga", "Ga", "Ga", "Ga", "Ga"], "cell": [[14.736743, 0.0, 0.0], [0.0, 3.039, 0.0], [5.866699, 0.0, 28.35705]], "positions": [[3.368711, 0.0, 0.991434], [6.801673, 0.0, 5.644317], [10.234635, 0.0, 10.2972], [10.654506, 1.5195, 1.024085], [14.087468, 1.5195, 5.676968], [2.783687, 1.5195, 10.329851], [13.08203, 0.0, 1.016661], [1.778249, 0.0, 5.669544], [5.211211, 0.0, 10.322427], [5.683119, 1.5195, 0.95898], [9.116081, 1.5195, 5.611863], [12.549043, 1.5195, 10.264746], [8.193188, 0.0, 1.232656], [11.62615, 0.0, 5.885539], [15.059112, 0.0, 10.538422], [0.878764, 1.5195, 1.220274], [4.311726, 1.5195, 5.873157], [7.744688, 1.5195, 10.52604], [9.892253, 0.0, 3.465422], [13.325215, 0.0, 8.118305], [16.758177, 0.0, 12.771188], [2.59702, 1.5195, 3.422], [6.029982, 1.5195, 8.074883], [9.462944, 1.5195, 12.727766], [5.134823, 0.0, 3.61963], [8.567785, 0.0, 8.272513], [12.000747, 0.0, 12.925396], [12.437249, 1.5195, 3.636368], [15.870211, 1.5195, 8.289251], [4.56643, 1.5195, 12.942134], [14.863628, 0.0, 3.646356], [3.559847, 0.0, 8.299239], [6.992809, 0.0, 12.952122], [7.541167, 1.5195, 3.656634], [10.974129, 1.5195, 8.309517], [14.407091, 1.5195, 12.9624], [5.032664, 0.0, 0.010195], [8.465626, 0.0, 4.663078], [11.898588, 0.0, 9.315961], [12.402279, 1.5195, 0.020639], [1.098498, 1.5195, 4.673522], [4.53146, 1.5195, 9.326405], [13.109894, 0.0, 4.644942], [16.542856, 0.0, 9.297825], [5.239075, 0.0, 13.950708], [5.801501, 1.5195, 4.635885], [9.234463, 1.5195, 9.288768], [12.667425, 1.5195, 13.941651], [14.74413, 0.0, 1.785835], [3.440349, 0.0, 6.438718], [6.873311, 0.0, 11.091601], [7.320147, 1.5195, 1.794078], [10.753109, 1.5195, 6.446961], [14.186071, 1.5195, 11.099844], [3.464988, 0.0, 2.856293], [6.89795, 0.0, 7.509176], [10.330912, 0.0, 12.162059], [10.758251, 1.5195, 2.89046], [14.191213, 1.5195, 7.543343], [2.887432, 1.5195, 12.196226], [13.457758, 0.0, 15.036417], [16.89261, 0.0, 19.835884], [5.590719, 0.0, 24.635351], [6.255666, 1.5195, 14.950924], [9.690518, 1.5195, 19.750391], [13.12537, 1.5195, 24.549858], [8.593262, 0.0, 15.019221], [12.028114, 0.0, 19.818688], [15.462966, 0.0, 24.618155], [16.044994, 1.5195, 15.200986], [4.743103, 1.5195, 20.000453], [8.177955, 1.5195, 24.79992], [3.839965, 0.0, 15.215273], [7.274817, 0.0, 20.01474], [10.709669, 0.0, 24.814207], [11.069595, 1.5195, 15.254408], [14.504447, 1.5195, 20.053875], [17.939299, 1.5195, 24.853342], [5.675391, 0.0, 17.382174], [9.110243, 0.0, 22.181641], [12.545095, 0.0, 26.981108], [12.854723, 1.5195, 17.493877], [16.289575, 1.5195, 22.293344], [19.724427, 1.5195, 27.092811], [15.302799, 0.0, 17.765513], [18.737651, 0.0, 22.56498], [7.43576, 0.0, 27.364447], [8.113554, 1.5195, 17.691862], [11.548406, 1.5195, 22.491329], [14.983258, 1.5195, 27.290796], [10.455454, 0.0, 17.711262], [13.890306, 0.0, 22.510729], [17.325158, 0.0, 27.310196], [17.708904, 1.5195, 17.678799], [6.407013, 1.5195, 22.478266], [9.841865, 1.5195, 27.277733], [15.36902, 0.0, 13.959871], [4.067129, 0.0, 18.759338], [7.501981, 0.0, 23.558805], [7.980001, 1.5195, 13.947522], [11.414853, 1.5195, 18.746989], [14.849705, 1.5195, 23.546456], [8.735333, 0.0, 18.731664], [12.170185, 0.0, 23.531131], [15.605037, 0.0, 28.330598], [15.946241, 1.5195, 18.766467], [19.381093, 1.5195, 23.565934], [2.212503, 1.5195, 0.008351], [10.238528, 0.0, 15.850098], [13.67338, 0.0, 20.649565], [17.108232, 0.0, 25.449032], [17.739319, 1.5195, 15.828061], [6.437428, 1.5195, 20.627528], [9.87228, 1.5195, 25.426995], [13.687978, 0.0, 16.890011], [17.12283, 0.0, 21.689478], [5.820939, 0.0, 26.488945], [6.521017, 1.5195, 16.793244], [9.955869, 1.5195, 21.592711], [13.390721, 1.5195, 26.392178]]}, "structure_after_relaxing_A": {"symbols": ["O", "O", "O", "O", "O", "O", "O", "O", "O", "O", "O", "O", "O", "O", "O", "O", "O", "O", "O", "O", "O", "O", "O", "O", "O", "O", "O", "O", "O", "O", "O", "O", "O", "O", "O", "O", "Al", "Al", "Al", "Ga", "Ga", "Ga", "Ga", "Ga", "Ga", "Ga", "Ga", "Ga", "Ga", "Ga", "Ga", "Ga", "Ga", "Ga", "Ga", "Ga", "Ga", "Ga", "Ga", "Ga", "O", "O", "O", "O", "O", "O", "O", "O", "O", "O", "O", "O", "O", "O", "O", "O", "O", "O", "O", "O", "O", "O", "O", "O", "O", "O", "O", "O", "O", "O", "O", "O", "O", "O", "O", "O", "In", "In", "In", "Ga", "Ga", "Ga", "Ga", "Ga", "Ga", "Ga", "Ga", "Ga", "Ga", "Ga", "Ga", "Ga", "Ga", "Ga", "Ga", "Ga", "Ga", "Ga", "Ga", "Ga"], "cell": [[14.736743, 0.0, 0.0], [0.0, 3.039, 0.0], [5.866699, 0.0, 28.35705]], "positions": [[3.372881, 0.0, 0.944715], [6.801673, 0.0, 5.644317], [10.225084, -0.0, 10.293802], [10.639208, 1.5195, 0.996277], [14.087468, 1.5195, 5.676968], [2.802582, 1.5195, 10.282494], [13.067509, -0.0, 0.992171], [1.778249, 0.0, 5.669544], [5.197141, -0.0, 10.338052], [5.705214, 1.5195, 0.916648], [9.116081, 1.5195, 5.611863], [12.526068, 1.5195, 10.248649], [8.197004, 0.0, 1.206148], [11.62615, 0.0, 5.885539], [15.070479, 0.0, 10.562667], [0.8787, 1.5195, 1.210937], [4.311726, 1.5195, 5.873157], [7.733717, 1.5195, 10.516051], [9.887816, -0.0, 3.455269], [13.325215, 0.0, 8.118305], [16.986765, 0.0, 12.686457], [2.598004, 1.5195, 3.409806], [6.029982, 1.5195, 8.074883], [9.44332, 1.5195, 12.723259], [5.121804, -0.0, 3.604992], [8.567785, 0.0, 8.272513], [11.910627, -0.0, 12.993509], [12.424552, 1.5195, 3.630815], [15.870211, 1.5195, 8.289251], [4.69954, 1.5195, 12.952585], [14.857414, -0.0, 3.636407], [3.559847, 0.0, 8.299239], [7.04883, 0.0, 12.954763], [7.53636, 1.5195, 3.645897], [10.974129, 1.5195, 8.309517], [14.227314, 1.5195, 12.91702], [5.051862, 0.0, -0.029048], [8.465626, 0.0, 4.663078], [11.883215, -0.0, 9.297722], [12.38566, 1.5195, -0.012933], [1.098498, 1.5195, 4.673522], [4.536336, 1.5195, 9.297015], [13.107069, -0.0, 4.629092], [16.542856, 0.0, 9.297825], [5.318635, 0.0, 13.982756], [5.791764, 1.5195, 4.616243], [9.234463, 1.5195, 9.288768], [12.527716, 1.5195, 14.024689], [14.735882, -0.0, 1.761721], [3.440349, 0.0, 6.438718], [6.870117, -0.0, 11.101079], [7.330057, 1.5195, 1.775194], [10.753109, 1.5195, 6.446961], [14.156978, 1.5195, 11.061169], [3.452959, -0.0, 2.814741], [6.89795, 0.0, 7.509176], [10.297987, -0.0, 12.155555], [10.750351, 1.5195, 2.863699], [14.191213, 1.5195, 7.543343], [3.083861, 1.5195, 12.11167], [13.451814, -0.0, 15.080789], [16.89261, 0.0, 19.835884], [5.600676, 0.0, 24.637982], [6.274868, 1.5195, 14.985032], [9.690518, 1.5195, 19.750391], [13.10718, 1.5195, 24.600931], [8.608308, 0.0, 15.043174], [12.028114, 0.0, 19.818688], [15.478657, 0.0, 24.59826], [16.030311, 1.5195, 15.220556], [4.743103, 1.5195, 20.000453], [8.208266, 1.5195, 24.814678], [3.84529, 0.0, 15.25035], [7.274817, 0.0, 20.01474], [10.704632, -0.0, 24.797891], [11.066295, 1.5195, 15.268043], [14.504447, 1.5195, 20.053875], [17.950706, 1.5195, 24.864096], [5.686513, 0.0, 17.403106], [9.110243, 0.0, 22.181641], [12.331823, -0.0, 27.079612], [12.856013, 1.5195, 17.506892], [16.289575, 1.5195, 22.293344], [19.733914, 1.5195, 27.093743], [15.315665, 0.0, 17.77712], [18.737651, 0.0, 22.56498], [7.50942, 0.0, 27.306779], [8.131851, 1.5195, 17.697066], [11.548406, 1.5195, 22.491329], [14.861663, 1.5195, 27.28399], [10.462828, 0.0, 17.723421], [13.890306, 0.0, 22.510729], [17.268593, -0.0, 27.309858], [17.708771, 1.5195, 17.687744], [6.407013, 1.5195, 22.478266], [10.003065, 1.5195, 27.321942], [15.340194, -0.0, 13.983501], [4.067129, 0.0, 18.759338], [7.514614, 0.0, 23.576492], [7.997593, 1.5195, 13.983702], [11.414853, 1.5195, 18.746989], [14.847196, 1.5195, 23.571984], [8.73968, 0.0, 18.74821], [12.170185, 0.0, 23.531131], [15.531104, -0.0, 28.305892], [15.955491, 1.5195, 18.783375], [19.381093, 1.5195, 23.565934], [2.343871, 1.5195, -0.078471], [10.245312, 0.0, 15.876388], [13.67338, 0.0, 20.649565], [17.109051, 0.0, 25.441135], [17.726991, 1.5195, 15.840337], [6.437428, 1.5195, 20.627528], [9.905377, 1.5195, 25.460931], [13.699018, 0.0, 16.92752], [17.12283, 0.0, 21.689478], [5.843009, 0.0, 26.495907], [6.530684, 1.5195, 16.825348], [9.955869, 1.5195, 21.592711], [13.206055, 1.5195, 26.480584]]}}, "run_times": ["r²SCAN relaxation of a strained layer in the DFT code, 2 runs (20 atoms): 32 to 43 s each on 16 vCPUs (AMD EPYC).", "r²SCAN bands and permittivity of a strained layer in the DFT code, 2 runs (20 atoms): 186 to 239 s each on 16 vCPUs (AMD EPYC).", "r²SCAN, HSE06, dielectric-dependent hybrid and spin–orbit levels of a strained layer in the DFT code, 2 runs (20 atoms): 39 to 80 s each on 16 vCPUs (AMD EPYC).", "r²SCAN relaxation of the superlattice (120 atoms): 117 s on 16 vCPUs (Intel Xeon)."]}